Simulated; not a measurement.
{"formula": "BeAlSiO4(OH)", "space_group": "P2_1/c", "property": "the electronic and static permittivities, Born charges and optical vibrations at Γ", "method": {"name": "the dielectric response, starting from the crystal as relaxed in r²SCAN+rVV10", "program": "our DFT code", "run_in": "r²SCAN+rVV10", "as_run": ["Our DFT code calculated the response to a field by perturbation theory in r²SCAN, and the vibrations at Γ from displacements in r²SCAN+rVV10, for the relaxed crystal."], "by_quantity": ["birefringence: r²SCAN, of the electrons alone, at long wavelengths; in size", "electronic permittivity: r²SCAN", "refractive index: r²SCAN, of the electrons alone, at long wavelengths"], "in_general": "Perturbation theory gives the electronic permittivity and, except in most magnets, the Born charges. Where it can't take the ground state's functional, another stands in. Harmonic vibrations give the ions' part. Against measurements, r²SCAN's electronic permittivity was typically 5% off (HSE06's 2%), at worst 31% high or 66% low, and the top frequency 3%. Across 120 crystals, r²SCAN's static permittivity was typically 4% off below 20, and 21% above. Our DFT code gives the electrons' response and force constants. A repeat uses VASP. Our own scripts take slopes where runs give only forces or Berry phases, impose symmetry and sum rules, find the modes, and apply Gonze and Lee's formulas."}, "notes": ["Our DFT code calculated the response to a field by perturbation theory in r²SCAN, and the vibrations at Γ from displacements in r²SCAN+rVV10, for the relaxed crystal."], "structure": {"cell": {"a": 4.622, "b": 14.281, "c": 4.769, "beta": 100.22}, "sites": [["Be", "4e", 0.0431, 0.199, 0.3265], ["Al", "4e", 0.4575, 0.5552, 0.2482], ["H", "4e", 0.513, 0.2054, 0.4795], ["Si", "4e", 0.036, 0.6002, 0.6773], ["O", "4e", 0.0277, 0.7003, 0.8441], ["O", "4e", 0.151, 0.6227, 0.3783], ["O", "4e", 0.2621, 0.5317, 0.8816], ["O", "4e", 0.2906, 0.0537, 0.8985], ["O", "4e", 0.3802, 0.1688, 0.3426]], "relaxed_in": "r²SCAN+rVV10", "starting_structure": "a measured one from the Crystallography Open Database"}, "values": {"electronic_permittivity": "2.74 (in r²SCAN)", "static_permittivity": 6.5, "refractive_index": "1.656 (in r²SCAN)", "birefringence": "0.02 (in r²SCAN)", "lowest_optical_vibration_at_Γ_in_cm⁻¹": 91, "highest_vibration_at_Γ_without_the_longitudinal_shift_in_cm⁻¹": 3717, "highest_vibration_at_Γ_with_the_longitudinal_shift_in_cm⁻¹": 3717}, "notes_on_the_results": {"notes": ["Electronic permittivity ε∞, with the ions held: 2.73 along b, and from 2.72 to 2.78 in the plane of a and c, with a mean of 2.74. Well below the gap and above the vibrations, the mean gives a refractive index of 1.656, and the birefringence is 0.020.", "Born charges in e, as means over directions, with their range over an element's sites: Be +1.89, Al +3.04, H +0.49, Si +3.21, O −1.83 to −1.42.", "Static permittivity, with the ions free and the cell held: 6.45 along b, and from 5.91 to 7.12 in the plane of a and c, with a mean of 6.49. Of the 3.75 that the ions add to the mean, 0.58 comes from the vibration at 397 cm⁻¹ (kinetic energy 60% O and 32% Al) and 0.30 from that at 444 cm⁻¹ (78% O and 13% Al). The polar vibrations' mean frequency, weighted by what each adds and taken over inverse squares, is 510 cm⁻¹. That leaves out those under 309 cm⁻¹, which together add only 0.05.", "Optical vibrations at Γ, without the longitudinal shift, run from 91 to 3717 cm⁻¹, and number 105. The lowest one's kinetic energy is 55% O, 21% Al and 20% Si, and the highest one's 94% H. With the field that a long polar wave brings, the highest frequency in any direction is 3717 cm⁻¹."]}, "run_times": {"this_calculation": ["Our DFT code, r²SCAN+rVV10 finite-difference Γ-point phonons with their ground state (36 atoms, 30 k-points): 2.9 min on 16 vCPUs (AMD EPYC).", "Our DFT code, r²SCAN DFPT permittivity and Born charges with their ground state (36 atoms, 30 k-points, further k-points of its own for the field's response): 23 s on 16 vCPUs (AMD EPYC).", "Together these used 53 vCPU-minutes."]}}